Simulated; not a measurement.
{"formula": "RhSb3", "space_group": "Im-3", "property": "relaxed structure and ground state", "method": {"name": "PBE", "program": "VASP 6.6.1", "in_general": "The crystal is relaxed with density functional theory in VASP, a plane-wave PAW code, using PBE, a GGA functional, with spin. DFT starts from a learned potential's guess (PET-MAD or PET-OMat) where that lies near the starting structure, and from the starting structure too where the guess goes far. A few collinear magnetic orders are tried wherever a moment survives, and the relaxation keeps the starting symmetry unless such an order lowers it. All this is at 0 K, for perfectly ordered crystals, without zero-point energy, spin–orbit coupling, a Hubbard U or long-range dispersion forces. VASP gives the energies, forces and stresses, and our own optimiser moves the atoms and the cell, with the stress corrected for the finite cutoff."}, "values": {"volume_Å3_per_atom": 25.76, "density_g_per_cm3": 7.54, "formation_energy_eV_per_atom": -0.376, "band_gap_eV": 0.0, "magnetic_order": "none"}, "structure": {"cell": {"a": 9.376}, "sites": [["Rh", "8c", 0.25, 0.25, 0.25], ["Sb", "24g", 0, 0.1548, 0.3399]], "relaxed_in": "PBE", "starting_structure": "a measured one from the Crystallography Open Database", "before_relaxation": {"space_group": "Im-3", "cell": {"a": 9.232}, "sites": [["Rh", "8c", 0.25, 0.25, 0.25], ["Sb", "24g", 0, 0.1517, 0.342]]}}, "measured": ["Measured at an unlisted temperature: a = 9.232 Å (Acta Chemica Scandinavica A 28, 99, 1974; COD 9015265). The relaxed volume is 4.8% larger. In the measured cell, the relaxed fractional coordinates put every atom within 0.04 Å of its measured place."], "notes_on_the_results": {"notes": ["Relaxed RhSb₃: space group Im-3, 16 atoms in the primitive cell, 25.76 Å³ per atom, 7.54 g/cm³", "Neighbours: Rh has 6 Sb at 2.65 Å [octahedron, angles 85 to 95°]. Sb has 2 Rh at 2.65 Å and 2 Sb at 2.90 and 3.00 Å.", "Formation energy: −0.376 eV per atom, from fcc Rh (space group Fm-3m) and rhombohedral Sb (space group R-3m).", "Magnetism: no moments survive from a start with parallel spins.", "Band gap (PBE): none, or under 0.05 eV, as the valence and conduction bands touch or nearly do. They are at most 0.01 eV apart, and the search goes no further. The density of states at the Fermi level, averaged over about 0.1 eV, is under 0.02 per eV per atom."]}, "run_times": {"this_calculation": ["VASP, PBE single point, 2 runs (16 atoms): 2.8 min (5×5×5 k-mesh) and 2.9 min (3×3×3 k-mesh, spin-polarised, light settings) on 32 vCPUs (AMD EPYC).", "The learned potential PET-OMat, finite-difference Hessian to precondition DFT's relaxation (16 atoms): 13 s on 4 vCPUs (AMD EPYC).", "VASP, PBE relaxation (16 atoms, 4×4×4 k-mesh, 3 steps): 8.2 min on 32 vCPUs (AMD EPYC).", "VASP, PBE single point with band energies (16 atoms, 5×5×5 k-mesh, bands at 85 k-points): 14 min on 32 vCPUs (AMD EPYC).", "Together these used 15 vCPU-hours."]}}